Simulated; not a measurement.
{"formula": "Sc2GeO5", "space_group": "C2/c", "property": "effective masses", "method": {"name": "r²SCAN without spin–orbit coupling or phonons, as the bare bands' conductivity masses, averaged over each edge's carriers at 300 K", "program": "The DFT code and BoltzTraP2 26.3.1", "known_error": "We have no test on bands as narrow as its holes', whose masses depend strongly on the functional, and whose real carriers often hop as small polarons, while in our tests the electrons' masses of 12 semiconductors were 8% off HSE06's."}, "notes": ["A carrier's mass is the harmonic mean over directions.", "The distance to the next band is the least at one k-point, among the states within 0.1 eV of the edge.", "A density-of-states mass gives the effective density of states at 300 K, and can lie under the conductivity mass where a band isn't parabolic.", "Coordinates of k are in the reciprocal axes of the conventional cell.", "The remaining notes are on the crystal's structure and ground state.", "A crystal with this formula and space group has been made, but this one began from another, predicted structure, and needn't have the same arrangement of atoms.", "The gap in r²SCAN is typically 20 to 30% too narrow, by our tests."], "values": {"electron_mass_mₑ": 1.5, "electron_masses_by_direction_mₑ": {"at 15° from a": 1.2, "along b": 1.4, "at 15° from the normal to the ab plane": 2.3}, "electron_density_of_states_mass_mₑ": 1.3, "effective_density_of_conduction_states_at_300_K_per_cm3": 3.7e+19, "conduction_bottom_at": "Γ", "distance_to_the_next_conduction_band_eV": 0.13, "hole_mass_mₑ": 7.0, "hole_masses_by_direction_mₑ": {"at 2° from c": 2.8, "along b": 28, "at 2° from the normal to the bc plane": 29}, "hole_density_of_states_mass_mₑ": 12, "effective_density_of_valence_states_at_300_K_per_cm3": 9.9e+20, "valence_top_at": "near k = (0, 0.2, 0)", "distance_to_the_next_valence_band_eV": 0.0}, "structure": {"cell": {"a": 13.959, "b": 6.533, "c": 10.139, "beta": 120.41}, "sites": [["Sc", "8f", 0.0476, 0.2521, -0.0041], ["Sc", "8f", 0.1384, 0.3808, 0.3477], ["Ge", "8f", 0.1824, 0.1022, 0.8117], ["O", "8f", 0.0108, 0.4025, 0.3894], ["O", "8f", 0.0748, 0.0344, 0.6302], ["O", "8f", 0.131, 0.3058, 0.8701], ["O", "8f", 0.1981, 0.3346, 0.1933], ["O", "8f", 0.2028, 0.0902, 0.4412]], "relaxed_in": "r²SCAN", "starting_structure": "a calculated one from the Alexandria database"}, "ground_state": {"method": "r²SCAN", "program": "dft", "energy_above_hull_meV_per_atom": 44, "magnetic_order": "none"}, "notes_on_the_results": {"notes": ["The valence band comes within 0.02 eV of its top at Γ too.", "The remaining notes are on the crystal's structure and ground state.", "The crystal lies 44 meV per atom above another structure of this formula, one from the Materials Project in space group C2/c too but with its atoms arranged differently."]}, "run_times": {"this_property": ["r²SCAN single point with band energies, 5 runs (32 atoms, 30 k-points): from 16 s (bands at 50 k-points) to 56 s (bands at 290 k-points) on 16 vCPUs (AMD EPYC), summing to 3.4 min.", "BoltzTraP2, band interpolation and Boltzmann transport (32 atoms, 15 bands, 482 irreducible k-points): 7 s on 4 vCPUs (Intel Xeon).", "Together these used 54 vCPU-minutes."]}}